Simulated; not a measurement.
{"formula": "Pt2AuAl", "space_group": "P4/mmm", "property": "electric field gradients and quadrupole couplings", "method": {"name": "r²SCAN", "program": "dft", "known_error": "These runs use's own PAW data, which differ from the ground state's."}, "notes": ["The gradients are for atoms at rest. Vzz is the tensor's principal value of largest size. A coupling is the size of eQVzz/h, for the isotope's tabulated quadrupole moment Q (Stone, IAEA, INDC(NDS)-0833, 2021).", "Spin–orbit coupling is left out, which can move the gradients at and beside Pt and Au. In our tests it moved some heavy elements' by next to nothing, and Bi's in Bi₂Se₃ by over half.", "We haven't compared a gradient at Pt with measurement, so the known error doesn't cover it."], "caution": "Some of these results are doubtful; see the notes after them.", "values": {"sites": {"Pt": {"Vzz_1e21_V_per_m2": -15.2, "asymmetry": 0.38}, "Au": {"Vzz_1e21_V_per_m2": -15.2, "asymmetry": 0.0, "Vzz_axis": "along c", "isotope": "197Au", "quadrupole_coupling_size_MHz": 200, "highest_NQR_line_MHz": 100}, "Al": {"Vzz_1e21_V_per_m2": -0.59, "asymmetry": 0.0, "isotope": "27Al", "quadrupole_coupling_size_MHz": 2.08, "highest_NQR_line_MHz": 0.624}}}, "structure": {"cell": {"a": 3.997, "c": 3.825}, "sites": [["Pt", "2e", 0, 0.5, 0.5], ["Au", "1a", 0, 0, 0], ["Al", "1c", 0.5, 0.5, 0]], "relaxed_in": "r²SCAN", "starting_structure": "a calculated one from the Alexandria database"}, "ground_state": {"method": "r²SCAN", "program": "dft", "energy_above_hull_meV_per_atom": 101, "magnetic_order": "none"}, "notes_on_the_results": {"notes": ["By Löwdin's projections in the DFT code, Au's d orbitals hold 9.59 electrons, and dxy + dx²−y² − (dxz + dyz)/2 − dz² is −0.01, with z along the axis of Vzz. These counts move charge from anions to cations, so they compare only between sites with like neighbours, and to about 0.03 electron. A positive imbalance makes Vzz more positive, but uneven p orbitals, which aren't counted, often outweigh it.", "The gradient at Pt is what is left of large parts that cancel.", "The gradient at Au is less sure than the known error says. Those of linear gold(I) were 11 to 38% too small, and those of square-planar gold(III) up to 1.9 mm/s off, most of all where the measured one is near zero.", "At Pt and Al, a coarser mesh of k-points may change the gradient by up to a quarter, or by 0.04 × 10²¹ V/m² where it is small.", "The remaining notes are on the crystal's structure and ground state.", "Spin–orbit coupling takes the ground state's density of states at the Fermi level from 0.13 to 0.16 per eV per atom."]}, "run_times": {"this_property": ["r²SCAN single point with electric field gradients (4 atoms, 15,680 k-points): 72 s on 4 vCPUs (Intel Xeon).", "r²SCAN single point with electric field gradients on a coarser k-mesh as a check (4 atoms, 6,300 k-points): 45 s on 4 vCPUs (Intel Xeon).", "r²SCAN single point (4 atoms, 3,528 k-points): 31 s on 4 vCPUs (Intel Xeon).", "Together these used 9.9 vCPU-minutes."]}}